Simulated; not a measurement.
{"formula": "FrSrAs", "space_group": "P4/nmm", "property": "refractive index and optical absorption", "method": {"name": "r²SCAN+rVV10 by independent particles, moved to HSE06's gap, without excitons, local fields, phonons or spin–orbit coupling", "program": "dft", "known_error": "In our tests on 54 crystals with direct gaps over 1.2 eV, it missed the refractive index measured below the gap by 3% on average, while Abbe numbers were about a quarter too high, and absorption near the edge was often only half the measured."}, "notes": ["The onsets share the error of HSE06's gap. In our tests on 150 semiconductors to which it gave 1 to 4 eV, HSE06 missed the measured gap by 0.3 eV on average, and was up to about 1 eV too narrow in ionic ones.", "The remaining notes are on the crystal's structure and ground state.", "Nearly all the compounds of Fr from which the hull is built are copies of like elements' compounds, so a missing competing phase is likelier than usual.", "The gap in r²SCAN+rVV10 is typically 20 to 30% too narrow, by our tests."], "caution": "Some of these results are doubtful; see the notes after them.", "values": {"refractive_index_at_long_wavelengths": 2.49, "electronic_permittivity": 6.2, "refractive_index_at_589_nm": 3.09, "refractive_index_at_589_nm_by_polarisation": {"across c": 3.05, "along c": 3.18}, "birefringence_at_long_wavelengths": 0.058, "birefringence_at_589_nm": 0.135, "abbe_number": null, "onset_of_direct_absorption_at_1_per_μm_eV": 1.99, "onset_above_band_gap_eV": 0.63, "onset_of_direct_absorption_at_10_per_μm_eV": 2.36, "direct_absorption_at_589_nm_per_μm": 3.7, "efficiency_of_an_ideal_solar_cell_0.5_μm_thick_by_direct_absorption_percent": 14.3}, "structure": {"origin_choice": 2, "cell": {"a": 5.442, "c": 8.36}, "sites": [["Fr", "2c", 0.25, 0.25, 0.3781], ["Sr", "2a", 0.75, 0.25, 0], ["As", "2c", 0.25, 0.25, 0.8169]], "relaxed_in": "r²SCAN+rVV10", "starting_structure": "a guess, made by putting other elements into another crystal's structure, with its cell estimated from like compounds, by learned potentials and a fit to DFT's volumes"}, "ground_state": {"method": "r²SCAN+rVV10", "program": "dft", "energy_above_hull_meV_per_atom": 0, "magnetic_order": "none"}, "notes_on_the_results": {"notes": ["Every transition is moved up by 0.25 eV, which makes the least direct gap 1.52 eV, as in HSE06. The band gap in HSE06 is 1.35 eV, and without phonons nothing is absorbed between the two.", "The transition across r²SCAN+rVV10's least direct gap, at Γ, is forbidden or nearly so: its Kane energy 2|p|²/m is under 0.01 eV. The first transition at that point whose mean Kane energy is 1 eV or more lies 0.44 eV higher.", "Direct absorption that is under 1 per μm, but can still matter in a thick piece, begins at the least direct gap of 1.52 eV.", "Up to 9 eV, the mean ε₂, smoothed by 0.1 eV, has peaks of 10 at 3.8 eV and 2.3 at 7.0 eV.", "Light of 589 nm lies above the direct gap, so the index there is the real part of a complex one, which we haven't tested and which can change fast with the wavelength. The mean index rises by 0.2844 from 656 to 486 nm, for an Abbe number of 7.4, which doesn't count, since the crystal absorbs at or near those wavelengths.", "Sunlight (AM1.5G) offers 34.6 mA/cm² above the band gap of 1.35 eV, of which a film 500 nm thick on a mirror, with no reflection at its front, absorbs 15.0 by direct transitions. With only the radiative loss of a perfect absorber with that gap, a film's efficiency would be 14.3%.", "Spin–orbit coupling, which is left out, narrows the least direct gap by 0.08 eV, and may move the onsets by as much."]}, "run_times": {"this_property": ["HSE06 single point (6 atoms, 64 k-points): 21 s on 16 vCPUs (Intel Xeon).", "r²SCAN+rVV10 single point with independent-particle optics, 2 runs (6 atoms, 64 k-points): 22 s (1 k-point for the optics, 22 empty bands) and 2.5 min (52 empty bands, k·p interpolation between the k-points) on 4 vCPUs (Intel Xeon).", "Together these used 17 vCPU-minutes."]}}